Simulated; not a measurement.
{"formula": "AgInHfS3", "space_group": "Cmcm", "property": "orbital make-up of the electronic states", "method": {"name": "r²SCAN, with Löwdin's projections of the states", "program": "our DFT code", "known_error": "In our tests on 61 crystals, our DFT code and VASP agreed within 0.05 eV on a centre and 1 point on a share nine times in ten, but another choice of orbitals often changes a share by 10 to 60% of itself, and typically moves a centre by 0.1 eV, or by 0.3 for an early metal's d and 0.7 for a metal's p."}, "notes": ["Our DFT code projects the states on free atoms' orbitals, made orthogonal by Löwdin's method, and our own script averages over energy, so counts and shares are approximate.", "A shell's centre is the mean energy of the middle 80% of its filled states, over all its element's atoms, and its marks are the means around their 10% and 90% points. Its count includes its share of the bonds, so a formally empty shell has one too.", "Energies are from the valence-band top, and states are counted down to −12 eV, or −17 for In 5s, In 5p, Hf 5d and S 3p. A shell may have gaps between its marks, so its centre is a mean and needn't be a level. Weight in a distant band can pull a mark far out, and the centre too.", "The shares of the highest filled and the lowest empty state are means over any states that are degenerate with them. Those within 0.3 eV can differ, since a flatter band nearby can outweigh that state.", "The rest of the states lies in shells that aren't named, such as most elements' outer s, or in no orbital, as between the atoms. Most metals' empty p shells aren't projected on, so their neighbours' counts and shares take in part of that weight.", "These states are calculated without spin–orbit coupling, which would split Hf 5d and In 5p.", "The remaining notes are on the crystal's structure and ground state.", "r²SCAN puts Cu's and Ag's filled d levels too high, so such a compound's gap is typically 0.6 to 1.1 eV too narrow, and can close."], "values": {"filled_shells": {"Ag 4d": {"electrons_per_atom": 9.8, "centre_eV": -3.91, "lower_mark_eV": -4.8, "upper_mark_eV": -2.3}, "In 5s": {"electrons_per_atom": 1.4, "centre_eV": -4.05, "lower_mark_eV": -7.5, "upper_mark_eV": -0.6}, "In 5p": {"electrons_per_atom": 1.5, "centre_eV": null, "lower_mark_eV": null, "upper_mark_eV": -0.9}, "Hf 5d": {"electrons_per_atom": 2.6, "centre_eV": null, "lower_mark_eV": null, "upper_mark_eV": -1.4}, "S 3p": {"electrons_per_atom": 4.7, "centre_eV": -3.14, "lower_mark_eV": -5.3, "upper_mark_eV": -1.3}}, "shares_within_0.3_eV_of_the_valence_band_top_percent": {"S 3p": 42, "In 5s": 24, "In 5p": 14, "Ag 4d": 10, "Hf 5d": 4, "the rest": 6}, "shares_within_0.3_eV_of_the_conduction_band_bottom_percent": {"Hf 5d": 41, "In 5p": 27, "S 3p": 9, "In 5s": 3, "Ag 4d": 2, "the rest": 19}, "shares_of_the_highest_filled_state_percent": {"In 5s": 35, "S 3p": 29, "In 5p": 22, "Ag 4d": 8, "the rest": 5}, "shares_of_the_lowest_empty_state_percent": {"In 5p": 37, "Hf 5d": 29, "S 3p": 8, "Ag 4d": 2, "the rest": 24}}, "structure": {"cell": {"a": 3.645, "b": 15.316, "c": 10.019}, "sites": [["Ag", "4c", 0, 0.3082, 0.25], ["In", "4c", 0, 0.6674, 0.25], ["Hf", "4a", 0, 0, 0], ["S", "4c", 0, 0.0406, 0.25], ["S", "8f", 0, 0.3871, 0.032]], "relaxed_in": "r²SCAN", "starting_structure": "a calculated one from the Open Quantum Materials Database"}, "ground_state": {"method": "r²SCAN", "program": "our DFT code", "energy_above_hull_meV_per_atom": 71, "magnetic_order": "none"}, "notes_on_the_results": {"notes": ["Part of In 5p lies far down, among the s bands, which pull its lower mark down to −13.1 eV, and can pull its centre too, which comes out at −4.54 eV, so neither is given as a value.", "Part of Hf 5d lies far down, among the s bands, which pull its lower mark down to −12.0 eV, and can pull its centre too, which comes out at −4.35 eV, so neither is given as a value."]}, "run_times": {"this_property": ["Our DFT code, r²SCAN single point with density of states (12 atoms, 147 k-points, 1,536-point k-mesh for the density of states): 47 s on 16 vCPUs (AMD EPYC)."]}}